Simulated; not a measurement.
{"formula": "AlNbVO6", "space_group": "P4_2nm", "property": "orbital make-up of the electronic states", "method": {"name": "r²SCAN+U (U = 1 eV on V), with Löwdin's projections of the states", "program": "our DFT code", "known_error": "In our tests on eleven compounds of Cr to Ni, VASP's U, which acts on other orbitals than our DFT code's, gave the d states 1 to 9 points more of the valence edge, in one made the lowest empty state another band's, and moved the d states' centre up by up to 0.4 eV and the anion's p down by up to 0.6 in the five where those were compared, while another choice of orbitals often changes a share by 10 to 60% of itself."}, "notes": ["Our DFT code projects the states on free atoms' orbitals, made orthogonal by Löwdin's method, and our own script averages over energy, so counts and shares are approximate.", "A shell's centre is the mean energy of the middle 80% of its filled states, over all its element's atoms, and its marks are the means around their 10% and 90% points. Its count includes its share of the bonds, so a formally empty shell has one too.", "What a shell has below the lowest energy that is counted, as in the 2s bands of N, O and F, is left out, so its count can be short.", "Energies are from the valence-band top, and states are counted down to −12 eV. A shell may have gaps between its marks, so its centre is a mean and needn't be a level. Weight in a distant band can pull a mark far out, and the centre too.", "The U lowers the filled states of the shell that it acts on and raises the empty ones, so these figures depend on its size.", "The shares of the highest filled and the lowest empty state are means over any states that are degenerate with them. Those within 0.3 eV can differ, since a flatter band nearby can outweigh that state.", "The rest of the states lies in shells that aren't named, such as most elements' outer s, or in no orbital, as between the atoms. Most metals' empty p shells aren't projected on, so their neighbours' counts and shares take in part of that weight.", "The remaining notes are on the crystal's structure and ground state.", "r²SCAN+U can choose the wrong magnetic order, or give one to a crystal that really has none.", "A U can give moments to a compound with one d electron that really has none, as it does the metal SrVO₃, and VO₂, whose ions really pair."], "caution": "The crystal's structure or ground state is in some doubt; see the notes after the results.", "values": {"filled_shells": {"Al 3p": {"electrons_per_atom": 0.6, "centre_eV": -4.93, "lower_mark_eV": -6.2, "upper_mark_eV": -2.5}, "Nb 4d": {"electrons_per_atom": 2.4, "centre_eV": -4.7, "lower_mark_eV": -6.5, "upper_mark_eV": -2.3}, "V 3d": {"electrons_per_atom": 2.9, "centre_eV": -3.12, "lower_mark_eV": -5.9, "upper_mark_eV": -0.1}, "O 2p": {"electrons_per_atom": 4.9, "centre_eV": -3.37, "lower_mark_eV": -5.9, "upper_mark_eV": -1.4}}, "shares_within_0.3_eV_of_the_valence_band_top_percent": {"V 3d": 72, "O 2p": 23, "Nb 4d": 2, "Al 3p": 1, "the rest": 3}, "shares_within_0.3_eV_of_the_conduction_band_bottom_percent": {"V 3d": 73, "O 2p": 16, "Nb 4d": 9, "Al 3p": 1, "the rest": 2}, "shares_of_the_highest_filled_state_percent": {"V 3d": 70, "O 2p": 26, "Al 3p": 1, "Nb 4d": 1, "the rest": 2}, "shares_of_the_lowest_empty_state_percent": {"V 3d": 73, "O 2p": 14, "Nb 4d": 12, "the rest": 1}}, "structure": {"cell": {"a": 4.53, "c": 8.875}, "sites": [["Al", "2a", 0, 0, 0], ["Nb", "2a", 0, 0, 0.3392], ["V", "2a", 0, 0, 0.6703], ["O", "4c", 0.1903, 0.1903, 0.8354], ["O", "4c", 0.2026, 0.2026, 0.1603], ["O", "4c", 0.2044, 0.2044, 0.4982]], "relaxed_in": "r²SCAN+U (U = 1 eV on V)", "starting_structure": "a calculated one from the Alexandria database"}, "ground_state": {"method": "r²SCAN+U", "program": "our DFT code", "energy_above_hull_meV_per_atom": 36, "magnetic_order": "antiferromagnetic"}, "notes_on_the_results": {"notes": ["The remaining notes are on the crystal's structure and ground state.", "The electrons with a U may settle in several states, and this is the lowest that a search found in this cell."]}, "run_times": {"this_property": ["Our DFT code, r²SCAN+U single point with density of states (18 atoms, 108 k-points, 1,008-point k-mesh for the density of states, spin-polarised): 55 s on 16 vCPUs (AMD EPYC)."]}}